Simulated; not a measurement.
{"formula": "MgHfTa", "space_group": "Cmme", "property": "relaxed structure and formation energy", "method": {"name": "r²SCAN", "program": "dft", "known_error": "On alloys and other crystals with few anions or none in our tests, it missed measured formation enthalpies by 0.05 eV per atom and volumes by 1.5% on average. Its competing phases and elements may have used any of our builds. Put on one zero, their energies agreed within 0.13 meV per atom in nine of ten, but about one magnetic run in fifty ended in another state."}, "notes": ["A learned potential took the relaxation's first steps, and DFT finished it. No distortion of lower symmetry was looked for, except any that an order of spins or orbitals brings, so the crystal may be unstable against one.", "The values with spin–orbit coupling rest on a further run, with no atom moved. All the others leave it out.", "The hull is built from a list of measured and predicted phases of these elements, in the same method. Most of those were relaxed by a learned potential and then loosely by DFT, which in a few left the potential's cell as it was.", "In our tests the cohesive energies of 22 transition metals missed by 0.4 eV per atom on average, and a compound carries its elements' errors in proportion.", "The states at the Fermi level are averaged over about 0.1 eV.", "Our list of phases has no other structure of this formula, so none was compared."], "values": {"formation_energy_eV_per_atom": 0.084, "energy_above_hull_meV_per_atom": 93, "cohesive_energy_eV_per_atom": 5.26, "band_gap_eV": 0.0, "states_at_fermi_level_per_eV_per_atom": 0.89, "unenhanced_sommerfeld_coefficient_mJ_per_K2_per_mol_of_atoms": 2.1, "density_g_per_cm3": 10.34, "volume_Å3_per_atom": 20.54, "magnetic_order": "none", "formation_energy_with_spin_orbit_eV_per_atom": 0.084, "band_gap_with_spin_orbit_eV": 0.0, "states_at_fermi_level_with_spin_orbit_per_eV_per_atom": 0.92, "dimensions_of_bonding": 3, "is_polar": false, "nearest_neighbours_Å": {"Ta–Ta": 2.79, "Hf–Ta": 2.89, "Mg–Mg": 2.98}, "neighbours": {"Mg": "10 Mg (6 at 2.98 to 3.10 and 4 at 3.49 to 3.52 Å) and 4 Hf (2 at 3.15 and 2 at 3.57 Å)", "Hf": "4 Ta (2 at 2.89 and 2 at 3.34 Å), 6 Hf (4 at 2.98 and 2 at 3.49 Å) and 4 Mg (2 at 3.15 and 2 at 3.57 Å)", "Ta": "10 Ta at 2.79 to 3.49 Å and 4 Hf (2 at 2.89 and 2 at 3.34 Å)"}, "lowest_mixture_of_other_formulas": [{"formula": "MgHf", "space_group": "P4/nmm", "share_of_atoms": 0.667, "formation_energy_eV_per_atom": -0.007, "structure_is_from": "Alexandria"}, {"formula": "Ta", "space_group": "P-42_1m", "share_of_atoms": 0.333, "formation_energy_eV_per_atom": -0.01, "lies_below_the_elements_reference": true, "structure_is_from": "the Materials Project"}], "energy_above_that_mixture_meV_per_atom": 93}, "structure": {"cell": {"a": 3.49, "b": 4.836, "c": 14.598}, "sites": [["Mg", "4g", 0, 0.25, 0.0877], ["Hf", "4g", 0, 0.25, 0.7324], ["Ta", "4g", 0, 0.25, 0.4253]], "relaxed_in": "r²SCAN", "before_relaxation": {"source": "a calculated one from the Alexandria database", "space_group": "Cmme", "cell": {"a": 3.507, "b": 4.851, "c": 14.658}, "sites": [["Mg", "4g", 0, 0.25, 0.0878], ["Hf", "4g", 0, 0.25, 0.7325], ["Ta", "4g", 0, 0.25, 0.4251]]}}, "notes_on_the_results": {"notes": ["The formation energy is relative to hcp Mg, hcp Hf and bcc Ta.", "No lower state came from starting with parallel or opposed spins."]}, "run_times": {"relaxation_and_ground_state": ["The learned potential PET-MAD, first guess at the structure, which DFT may not use (6 atoms): 10 s on 4 vCPUs (Intel Xeon).", "r²SCAN single point, 11 runs: from 15 s (6 atoms, 288 k-points, light settings) to 69 s (12 atoms, 144 k-points, spin-polarised, light settings) on 4 vCPUs (Intel Xeon), summing to 7.6 min.", "r²SCAN single point (12 atoms, 144 k-points, spin-polarised, light settings): 32 s on 16 vCPUs (Intel Xeon).", "r²SCAN relaxation (6 atoms, 392 k-points, 8 steps): 8 s on 16 vCPUs (AMD EPYC).", "r²SCAN single point with band energies (6 atoms, 392 k-points, bands at 348 k-points): 15 s on 16 vCPUs (Intel Xeon).", "r²SCAN single point with density of states (6 atoms, 162 k-points, 1,296-point k-mesh for the density of states): 29 s on 4 vCPUs (Intel Xeon).", "r²SCAN+SOC single point with density of states (6 atoms, 162 k-points, 1,296-point k-mesh for the density of states): 22 s on 16 vCPUs (Intel Xeon).", "Together these used 54 vCPU-minutes."]}}